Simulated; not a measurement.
{"step": "Ta(NH3)Cl* → Ta(NH2)Cl* + H*", "face": "ε-TaN(10-11)", "about": "Part of a network of reactions for the thermal atomic layer deposition of TaN on itself. The slab was cut from the crystal at rev-vdW-DF2's lattice (a = 5.210, c = 2.913 Å), and is 9.2 Å thick, with its lowest 58% of atoms held and N outermost. In rev-vdW-DF2 it had the lowest surface energy of 12 endings with the film's own formula, of 4 low-index faces that aren't polar, each in its smallest cell. In rev-vdW-DF2's tests of this slab with Cl, CO and an adatom, a finer k-mesh than the energies' moved an energy of adsorption by up to 0.02 eV (0.7%), a wider cell (where the site was the same) by 0.006 eV (0.3%), and more held layers by 0.03 eV (1.1%), where the percentages are of those energies' mean size. Vibrations are taken on a rigid slab, so by the reduced mass the stretch of a bond to one of its N, other than H's, can be a quarter or more too low. The film is taken to be this form of the crystal, though it may grow in another, or be amorphous.", "method": "Plane-wave PAW DFT in our DFT code. rev-vdW-DF2 made the structures and vibrations, from starts that learned potentials proposed, and r²SCAN+rVV10, optB88-vdW and RPBE are single points on those structures. optB88-vdW is close kin to rev-vdW-DF2, so their agreement shows little, and RPBE has no dispersion, so it binds large fragments too weakly. A star marks what is adsorbed. Each fragment is alone in its cell on a clean face, where a film that grows is crowded and rough. Energies are electronic, with no zero-point energy unless they say so. The slab is Ta48N48, with its lowest 56 atoms held, in a cell of 1.12 nm² by 25 Å, with a dipole correction. Its k-mesh is 2×2 shifted for structures and 3×3 shifted for energies, which are extrapolated from a Gaussian smearing of 0.2 eV. Each energy had a search for lower electronic states. rev-vdW-DF2's also tested for a magnet, and the other methods have spin only where it found one. Wavenumbers are with the slab held still, so by the reduced mass the stretch of a bond to one of its atoms is too low, by up to about half where that atom is much the lighter. Reactants and products are each at their lowest found, and apart, from runs that aren't among those timed here. Atoms count as bonded within 1.22 times the sum of their covalent radii plus 0.1 Å, and hollows of different stacking aren't told apart.", "search": "The learned potential PET-MAD began 18 scans and 40 guesses with the bonds half made, and refined the lowest, which it also tried at 24 other places. Another learned potential climbed from 32 copies of the lowest tops. DFT tried 3 of the lowest paths, and a lower one may exist. Moves between sites and conformers are taken to be faster than the step. One calculator jumped between all these structures, which is the likely cause of any warning on its trajectory's energy.", "known_errors": ["Against 15 barriers of small molecules on Ru, Rh, Ir and NiAl, derived from measurements (three are those of functionals that match molecular beams, one of them RPBE), the mean absolute error was 0.41 eV (46% of the mean size) in rev-vdW-DF2, 0.50 (55%) in r²SCAN+rVV10, 0.35 (39%) in optB88-vdW and 0.16 (18%) in RPBE. On average rev-vdW-DF2 put the 7 from the gas 0.56 eV (77%) too low, the 5 splittings on the surface 0.29 eV (31%) too low and the 3 recombinations 0.28 eV (22%) too high. In rev-vdW-DF2, 29 differences between them of over 0.2 eV (0.87 on average) were 58% off, and 86% had the right sign. So rev-vdW-DF2 missed our pass mark (0.2 eV and 25%, with differences under 50% off and 85% right in sign). RPBE met it. Trends between faces are barely tested. No measured case had a halogen, a precursor or a large ligand, or was on Mo or a silicide.", "In all 26 whole reactions that were checked against tabulated enthalpies (of metal halides, carbonyls and RuO₄), all four methods put the way from the gaseous precursor to the film too far uphill, by a mean 1.6 to 1.9 eV a molecule (47% to 57% of the mean size). Their spread doesn't show this error, and how it's shared among the steps is unknown.", "A random 162 steps were searched again on PET-MAD alone, about three times as hard and from another seed. In rev-vdW-DF2 its top was over 0.1 eV lower (about 14% of a typical barrier) in 24, and that much higher in 11. Only 10 of the lower ones were converged saddles that lead to the products, and those were at most 0.5 eV lower.", "As a test of the program alone, VASP made r²SCAN+rVV10 single points on the same structures for 1099 steps of smaller fragments without spin. Its barriers differed from our DFT code's by a mean 0.004 eV (0.6% of their mean size), and by at most 0.03."], "outcome": "The top is a saddle that was converged on DFT's forces, with a negative curvature along its mode. DFT relaxations from its two sides gave the structures before and after it. Those could stop at 0.05 eV/Å, so either may be a shelf and no true minimum.", "top_above_the_reactants_eV": {"rev-vdW-DF2": 0.52, "r²SCAN+rVV10": 0.55, "optB88-vdW": 0.59, "RPBE": 0.67, "range": "0.15 eV, 26% of their mean size (0.07 eV without RPBE)"}, "reaction_energy_eV": {"rev-vdW-DF2": -1.57, "r²SCAN+rVV10": -1.64, "optB88-vdW": -1.57, "RPBE": -1.38, "range": "0.26 eV, 17% of their mean size (0.07 eV without RPBE)", "signs": "agree"}, "rates": {"about": "By transition-state theory, at kT/h over the highest in free energy of the top and the two sides, with no tunnelling, diffusion or count of equivalent paths. Where two fragments meet, a constant is per site, and is to be multiplied by both coverages. The adsorbate's atoms vibrate harmonically on a rigid slab, with imaginary modes and those under 50 cm⁻¹ raised to that, which understates the entropy of what is loosely bound.", "°C": [200, 300, 400], "forward": {"rev-vdW-DF2_zero_point_change_to_the_top_eV": -0.14, "rev-vdW-DF2_prefactor_over_the_top_at_300_°C_per_s": "7.8e+11", "log10_rate_constant_per_s": {"rev-vdW-DF2": [7.9, 8.6, 9.1], "r²SCAN+rVV10": [7.6, 8.3, 8.9], "optB88-vdW": [7.2, 8.0, 8.6], "RPBE": [6.3, 7.3, 8.0], "range": [1.6, 1.3, 1.1], "range_without_RPBE": [0.7, 0.6, 0.5]}}, "backward": {"rev-vdW-DF2_zero_point_change_to_the_top_eV": -0.03, "rev-vdW-DF2_prefactor_over_the_top_at_300_°C_per_s": "9.3e+12", "log10_rate_constant_per_s": {"rev-vdW-DF2": [-9.0, -5.1, -2.4], "r²SCAN+rVV10": [-10.1, -6.1, -3.2], "optB88-vdW": [-9.8, -5.8, -3.0], "RPBE": [-8.6, -4.8, -2.1], "range": [1.5, 1.3, 1.1], "range_without_RPBE": [1.1, 1.0, 0.8]}}}, "in_rev-vdW-DF2": {"apart": {"Ta(NH3)Cl*": "Ta to 2 N and 4 Ta", "Ta(NH2)Cl*": "Ta to 2 N and 4 Ta; N to 1 Ta", "H*": "H to 2 Ta"}, "along_the_path": {"before": {"eV_against_the_top_on_the_structures_mesh": -0.22, "parting_N3–H5_Å": 1.05, "bonded": "Ta to 2 N and 4 Ta; N to 1 Ta"}, "top": {"eV_against_the_top_on_the_structures_mesh": 0.0, "parting_N3–H5_Å": 1.28, "bonded": "Ta to 2 N and 4 Ta; N to 1 Ta; H to 1 Ta"}, "after": {"eV_against_the_top_on_the_structures_mesh": -1.36, "parting_N3–H5_Å": 2.76, "bonded": "Ta to 2 N and 4 Ta; N to 1 Ta; H to 1 N"}}, "at_the_top": {"bonds_to_the_slab_Å": {"Ta1–N(s)": [1.96, 2.08], "Ta1–Ta(s)": [2.81, 2.96, 3.1, 3.41], "N3–Ta(s)": [2.3], "H5–Ta(s)": [2.1]}, "own_bonds_Å": {"Ta1–Cl2": 2.35, "Ta1–N3": 2.45, "N3–H4": 1.03, "N3–H5": 1.28, "N3–H6": 1.02}, "bader_charge_e": 0.81, "bader_charges_e": {"Ta1": 1.49, "Cl2": -0.64, "N3": -1.26, "H4": 0.38, "H5": 0.45, "H6": 0.39}, "work_function_eV": {"clean": 4.28, "with_it": 4.27}, "d_band_centre_of_the_bonded_atoms_when_clean_eV": 0.95, "largest_move_of_a_slab_atom_Å": 0.19, "wavenumbers_cm-1": "1291i 39 75 98 140 158 173 326 349 470 495 660 794 1369 1455 1552 3334 3427", "structure_Å": "Ta1 0.00 0.00 1.01; Cl2 -0.45 0.16 3.31; N3 2.25 0.74 1.66; H4 1.98 1.66 2.01; H5 3.38 1.02 1.15; H6 2.42 0.12 2.46; Ta(s) -1.61 0.22 -1.27; Ta(s) 0.34 2.82 -0.87; Ta(s) 0.40 -2.44 -0.85; N(s) 0.46 0.79 -0.86; Ta(s) 2.52 0.10 -0.53; N(s) -1.13 -1.36 0.17"}}, "run_times": ["a search for a fragment's poses with the learned potential PET-MAD (102 atoms): 578 s on 16 vCPUs (Intel Xeon).", "a search for a step's saddles with the learned potential PET-MAD (102 atoms): 452 s on 16 vCPUs (AMD EPYC).", "rev-vdW-DF2 search for a saddle and its ends in our DFT code, with the learned potential PET-MAD choosing the steps, 2 runs (102 atoms): 848 to 900 s each on 16 vCPUs (AMD EPYC, Intel Xeon).", "rev-vdW-DF2 relaxation of a slab in our DFT code (96 atoms): 72 s on 16 vCPUs (AMD EPYC).", "rev-vdW-DF2 single point on a slab in our DFT code, with a search for lower electronic states, 3 runs (96 to 102 atoms): 51 to 1,028 s each on 16 vCPUs (AMD EPYC, Intel Xeon).", "r²SCAN+rVV10 single point on a slab in our DFT code, with a search for lower electronic states, 2 runs (96 to 102 atoms): 502 to 514 s each on 16 vCPUs (Intel Xeon).", "optB88-vdW single point on a slab in our DFT code, with a search for lower electronic states, 2 runs (96 to 102 atoms): 78 to 170 s each on 16 vCPUs (AMD EPYC, Intel Xeon).", "RPBE single point on a slab in our DFT code, with a search for lower electronic states, 2 runs (96 to 102 atoms): 153 to 316 s each on 16 vCPUs (Intel Xeon).", "searches for saddles and their ends with a learned potential, and not DFT (102 atoms): 12 s on one shared H100.", "rev-vdW-DF2 force constants of an adsorbate by finite differences in our DFT code (102 atoms): 865 s on 16 vCPUs (AMD EPYC)."]}